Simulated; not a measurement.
{"formula": "GaCrSbO6", "space_group": "P4_2nm", "property": "magnetic ground state among collinear orders", "method": {"name": "r²SCAN+U (U = 1 eV on Cr)", "program": "dft", "known_error": "On oxides and halides with a U in our tests, it told rightly whether a magnet has a net moment or is an antiferromagnet in 158 of 184, missed measured ordered moments by 0.3 μB on average, and gave an order to 10 of 11 that really have none. Its competing phases and elements may have used one too. Put on one zero, their energies agreed within 0.13 meV per atom in nine of ten, but about one magnetic run in fifty ended in another state."}, "notes": ["The moments are spins alone, and a site's is that within a sphere whose radius is about 0.4 of its atom's shortest bond.", "A label such as O3 counts that element's sites, in the structure's order.", "The values with spin–orbit coupling rest on a further run, with no atom moved and the spins started along c. All the others leave it out."], "caution": "Some of these results are doubtful; see the notes after them.", "structure": {"cell": {"a": 4.528, "c": 9.055}, "sites": [["Ga", "2a", 0, 0, 0], ["Cr", "2a", 0, 0, 0.3319], ["Sb", "2a", 0, 0, 0.6651], ["O", "4c", 0.1921, 0.1921, 0.1686], ["O", "4c", 0.1942, 0.1942, 0.4945], ["O", "4c", 0.2029, 0.2029, 0.8325]], "relaxed_in": "r²SCAN+U (U = 1 eV on Cr)", "starting_structure": "a calculated one from the Alexandria database"}, "values": {"magnetic_order": "antiferromagnetic", "kind_of_order_is_decided_in_this_method": false, "net_moment_μB_per_formula_unit": 0.0, "site_moments_μB": {"Cr": [1.75, -1.75], "O3": [0.06, -0.06]}, "with_spin_orbit": {"sizes_of_spin_moments_μB": {"Cr": 1.75}}, "without_it_on_the_same_k_points": {"sizes_of_spin_moments_μB": {"Cr": 1.75}}, "list_of_orders": [{"order": "the ground state's order (spins opposed in all of the Cr–Cr pairs at 4.53 Å and half at 5.54 Å)", "energy_meV_per_magnetic_atom": -0.4}, {"order": "parallel spins", "energy_meV_per_magnetic_atom": 0}, {"order": "spins opposed in half of the Cr–Cr pairs at 4.53 Å and half at 5.54 Å", "energy_meV_per_magnetic_atom": 0.9}, {"order": "spins opposed in none of the Cr–Cr pairs at 4.53 Å and half at 5.54 Å", "energy_meV_per_magnetic_atom": 3.1}]}, "ground_state": {"method": "r²SCAN+U", "program": "dft", "energy_above_hull_meV_per_atom": 27}, "notes_on_the_results": {"notes": ["By their coarse meshes of k-points, the list's energies can be several meV off.", "The magnetic order is undecided, since the lowest states are too close to rank with confidence. One of them has a net moment of 2.0 μB per formula unit, and the values are for another. Spins are opposed in all of the Cr–Cr pairs at 4.53 Å and in half at 5.54 Å. The spins form (111) layers 1.5 Å apart, two up and two down.", "This is the lowest state found from eight collinear starts. The list's distances and energies, per Cr, are from rougher runs with fewer k-points, on the structure relaxed from parallel spins. With the full k-points, and relaxed only where that promised a gain, this state lies 0.4 meV per Cr below parallel spins. Relaxing this order promised next to no gain, so its structure is the one to which the parallel start relaxed. The gap depends on the order: in r²SCAN+U and on the same k-points, another state, with a net moment of 2.0 μB per formula unit, has a gap that is 0.29 eV narrower. The list leaves out further states, from +6.4 up.", "The electrons with a U may settle in several states, and this is the lowest that a search found in this cell.", "In our tests on oxides of tetravalent or pentavalent Cr, so narrow a gap in r²SCAN with a U was typically a quarter of HSE06's. So it may be several times too narrow, though the only one that we could set against measurement was too wide."]}}